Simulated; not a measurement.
{"molecule": "Ru(cod)(CO)2", "what": "How dicarbonyl(1,5-cyclooctadiene)ruthenium ionises, takes up an electron and breaks into ions, in the gas", "formula": "C10H12O2Ru", "ligands": {"cod": "1,5-cyclooctadiene", "CO": "carbonyl"}, "about": "Each species is calculated as one molecule in vacuum, in its lowest form found. Molecules are chosen to fill series, and some have never been made.", "series": ["The ions of Ru(CO)2L (L neutral), in the gas", "The ions of Ru(cod)(CO)ₙ, in the gas", "Ions by the loss of L from Ru(CO)2L (L neutral), in the gas", "Ions by the loss of cod from Ru(cod)(CO)ₙ, in the gas", "Ions by the loss of CO from Ru(CO)2L (L neutral), in the gas", "Ions by the loss of CO from Ru(cod)(CO)ₙ, in the gas"], "method": {"program": "PySCF 2.15.1, with density fitting. Our own code converges most of its orbitals, by direct minimisation, moves the atoms, and does some of its sums in a faster order.", "structures": "Relaxed in ωB97X-D3(BJ) and def2-TZVP (def2-SVP on C and H past 12 atoms), with core potentials beyond Kr, and with diffuse s and p functions for an anion. Differences of its forces gave the harmonic vibrations. Hirshfeld's charges and spins rest on spherical, spin-restricted Hartree–Fock atoms in their ground configurations, with fractional fillings.", "search": "A neutral's shapes, conformers and spins were searched with the learned potential OrbMol-v2, and then with DFT. Each ion was relaxed in its likely spins, first in def2-SVP, from the neutral's structure, from forms that the potential proposed and, with up to 8 atoms, from stretched and bent ones. It's the lowest form that any start reached, even if its bonds changed. Other isomers weren't searched for, and may lie lower.", "energies": "Differences of single points on those structures, with all electrons and scalar relativity (X2C), in x2c-TZVPPall with diffuse s, p and d functions (on H, x2c-TZVPall with a diffuse s). Each electronic state is the lowest found in ωB97X-D3(BJ), and the other methods start from it. Open shells are unrestricted, and so is a singlet where that was found to lower it. The main method is ωB97M-V, whose VV10 term is added after convergence, and B2GP-PLYP is a double hybrid. Each species has the spin that is lowest in ωB97M-V, unless all three other functionals put another lower. PBE0, and r²SCAN more so, tend to spread a hole or an extra electron too widely, which makes such ions too stable. An anion counts only if it holds its electron, in ωB97M-V and at its own structure, since the energy of one that doesn't depends on the basis.", "shared_terms": "Every method's value includes the same spin–orbit shift, from two-component X2C with Boettger's screening, in a split-valence basis, with 30% exact and 70% non-collinear Slater exchange, whose spin part is scaled where a transition metal's spin would otherwise change. In tests that scaling itself lowered a state by up to 0.14 eV (2% of an ionisation energy), and which states had it isn't recorded. The shift can also miss much of a degenerate level's lowering, which matters most in small radicals of heavy metals. Adiabatic values and thresholds are for 0 K, with the same unscaled zero-point energies. Vertical ones have none. An affinity is positive where the anion lies below the neutral.", "neutrals_whose_search_was_refined_in_PBE0-D3(BJ)_in_dft": ["Ru(cod)(CO)2", "Ru(CO)2", "cod", "CO"]}, "checks_against_measurements": ["On 24 measured vertical ionisation energies of transition metals' compounds (d⁰ and d¹⁰ halides and oxides, metallocenes and two carbonyls), ωB97M-V is off by a mean of 0.22 eV (2.3%), which passes the limit of 5% that was set beforehand, as do its trends. It had no case like this one, so this counts as unchecked.", "On 23 measured adiabatic ionisation energies of transition metals' compounds (small oxides, carbonyls, Cp compounds and three monofluorides), ωB97M-V is off by a mean of 0.22 eV (2.9%), which passes the limit of 5% that was set beforehand, as do its trends. It had no case like this one, so this counts as unchecked.", "On 36 measured adiabatic electron affinities of transition metals' compounds (mostly oxides and carbonyls, with only two halides), ωB97M-V is off by a mean of 0.20 eV (9.8%), which passes the limit of 12% that was set beforehand, as do its trends. It had no case like this one, so this counts as unchecked.", "On 14 measured vertical detachment energies (two thirds of them of metal halides' closed-shell anions), ωB97M-V is off by a mean of 0.13 eV (2.7%), but that is too few to judge. It gave no value for 1 more. Its mean signed error is -2.0%, and its largest is 0.22 eV. Its differences between related molecules are 17% off, and 5 of the 5 that are clearly not zero have the right sign. The other methods' mean errors are PBE0-D3(BJ) 11.1% on 14, r²SCAN-D4 15.0% on 14, B2GP-PLYP-D3(BJ) 5.4% on 14, CCSD(T) 1.2% on 14.", "On 16 measured thresholds of dissociative ionisation (of halomethanes, three hydrides and three carbonyls), ωB97M-V is off by a mean of 0.25 eV (2.1%), which passes the limit of 3% that was set beforehand, as do its trends. It had no case like this one, so this counts as unchecked.", "Vertical affinities and the other thresholds have no check of their own."], "check_of_the_search": "120 of these molecules, of up to 25 atoms, were drawn at random and calculated again from other starts, with twice the search. Of 63 main-group ones, 59 kept their ionisation energies and adiabatic affinity within 0.05 eV (about 0.5% of an ionisation energy), and in 1 a value changed by over 0.2 eV or only one search found the ion. Of 57 with a transition metal, 54 kept their ionisation energies and adiabatic affinity within 0.05 eV (about 0.5% of an ionisation energy), and in none a value changed by over 0.2 eV or only one search found the ion.", "check_in_a_second_code": "Psi4 1.11 repeated ωB97M-V's single points for 56 small molecules drawn at random, from its own first guess and with no search for the electronic state. Of 99 adiabatic ionisation energies and affinities, 88 agree within 0.02 eV (about 0.2% of an ionisation energy, or 1% of an affinity), and 9 differ by over 0.1 eV. In 8 of those Psi4's total energies are the higher, as they would be if it stopped in a higher state. The median difference is 0.3 meV. ", "doubts": ["Some of these results are doubtful; see the notes after them."], "ionisation": {"vertical_ionisation_energy": {"eV": {"ωB97M-V": 7.29, "PBE0-D3(BJ)": 7.4, "r²SCAN-D4": 7.52, "B2GP-PLYP-D3(BJ)": 7.79}, "agreement": "They agree on its sign, and span 0.50 eV (7% of ωB97M-V's).", "of_which_eV": {"spin–orbit": -0.02}}, "adiabatic_ionisation_energy": {"eV": {"ωB97M-V": 6.21, "PBE0-D3(BJ)": 6.33, "r²SCAN-D4": 6.55, "B2GP-PLYP-D3(BJ)": 6.77}, "agreement": "They agree on its sign, and span 0.56 eV (9% of ωB97M-V's).", "of_which_eV": {"zero-point": 0.05, "spin–orbit": -0.01}}, "the_ion's_relaxation_from_the_neutral's_structure_in_ωB97M-V_eV": -1.15, "the_orbital_that_is_emptied_in_ωB97M-V": {"percent_on": {"Ru 4d": 77, "C 2p": 11, "O 2p": 7}, "rms_radius_Å": 1.4, "without_that_electron_it_is_a": "doublet"}}, "attachment": {"vertical_electron_affinity": {"eV": {"ωB97M-V": 0.75, "PBE0-D3(BJ)": 0.82, "r²SCAN-D4": 0.88, "B2GP-PLYP-D3(BJ)": 0.79}, "agreement": "They agree on its sign, and span 0.13 eV (17% of ωB97M-V's).", "of_which_eV": {"spin–orbit": 0.0}}, "adiabatic_electron_affinity": {"eV": {"ωB97M-V": 1.06, "PBE0-D3(BJ)": 1.16, "r²SCAN-D4": 1.23, "B2GP-PLYP-D3(BJ)": 1.12}, "agreement": "They agree on its sign, and span 0.17 eV (16% of ωB97M-V's).", "of_which_eV": {"zero-point": 0.08, "spin–orbit": 0.0}}, "anion's_vertical_detachment_energy": {"eV": {"ωB97M-V": 1.53, "PBE0-D3(BJ)": 1.57, "r²SCAN-D4": 1.61, "B2GP-PLYP-D3(BJ)": 1.55}, "agreement": "They agree on its sign, and span 0.08 eV (5% of ωB97M-V's).", "of_which_eV": {"spin–orbit": 0.0}}, "the_ion's_relaxation_from_the_neutral's_structure_in_ωB97M-V_eV": -0.23, "the_extra_electron's_orbital_in_the_relaxed_anion_in_ωB97M-V": {"percent_on": {"C 2p": 56, "Ru 4d": 16, "O 2p": 12, "beyond the free atoms' filled and partly filled shells": 5}, "rms_radius_Å": 2.3, "without_that_electron_it_is_a": "singlet"}}, "breaking": {"a_threshold_is": "The least energy that an electron has to bring, for two parts at rest in their lowest forms. An ion can appear later than that, since no barrier or rate of breaking is calculated, and attachment happens only at the molecule's resonances, which aren't calculated either. A negative threshold means that the step gives out energy. To break a bond into neutrals or an ion pair, an electron usually has to excite the molecule first, which can take several eV more than the energy given. Only the breaks that are listed were calculated, and another, such as one within a ligand or the loss of H2 or HX, may need less.", "breaks": [{"parts": [{"species": "Ru(CO)2", "name": "dicarbonylruthenium", "spins": {"Ru(CO)2": "singlet", "Ru(CO)2⁺": "doublet", "Ru(CO)2⁻": "doublet"}, "in_ωB97M-V_eV": {"adiabatic ionisation energy": 7.21, "adiabatic electron affinity": 1.18}}, {"species": "cod", "name": "1,5-cyclooctadiene", "spins": {"cod": "singlet", "cod⁺": "doublet"}, "in_ωB97M-V_eV": {"adiabatic ionisation energy": 8.54}, "notes": ["No form of cod⁻ was found that holds its electron and lies less than 1 eV above cod, in ωB97X-D3(BJ) and without zero-point energy."]}], "thresholds": [{"bond dissociation energy at 0 K": "Ru(cod)(CO)2 → Ru(CO)2 + cod", "eV": {"ωB97M-V": 2.65, "PBE0-D3(BJ)": 2.75, "r²SCAN-D4": 2.89, "B2GP-PLYP-D3(BJ)": 2.99}, "agreement": "They agree on its sign, and span 0.34 eV (13% of ωB97M-V's).", "of_which_eV": {"zero-point": -0.06, "spin–orbit": 0.01}}, {"dissociative ionisation": "e⁻ + Ru(cod)(CO)2 → Ru(CO)2⁺ + cod + 2 e⁻", "eV": {"ωB97M-V": 9.86, "PBE0-D3(BJ)": 10.19, "r²SCAN-D4": 10.49, "B2GP-PLYP-D3(BJ)": 10.81}, "agreement": "They agree on its sign, and span 0.95 eV (10% of ωB97M-V's).", "of_which_eV": {"zero-point": -0.06, "spin–orbit": -0.01}, "dissociation_energy_of_Ru(cod)(CO)2⁺_into_these_in_ωB97M-V_eV": 3.65}, {"dissociative ionisation": "e⁻ + Ru(cod)(CO)2 → Ru(CO)2 + cod⁺ + 2 e⁻", "eV": {"ωB97M-V": 11.19, "PBE0-D3(BJ)": 11.08, "r²SCAN-D4": 11.14, "B2GP-PLYP-D3(BJ)": 11.51}, "agreement": "They agree on its sign, and span 0.43 eV (4% of ωB97M-V's).", "of_which_eV": {"zero-point": -0.13, "spin–orbit": 0.01}, "dissociation_energy_of_Ru(cod)(CO)2⁺_into_these_in_ωB97M-V_eV": 4.98}, {"dissociative attachment": "e⁻ + Ru(cod)(CO)2 → Ru(CO)2⁻ + cod", "eV": {"ωB97M-V": 1.47, "PBE0-D3(BJ)": 1.38, "r²SCAN-D4": 1.39, "B2GP-PLYP-D3(BJ)": 1.61}, "agreement": "They agree on its sign, and span 0.23 eV (16% of ωB97M-V's).", "of_which_eV": {"zero-point": -0.11, "spin–orbit": -0.01}, "dissociation_energy_of_Ru(cod)(CO)2⁻_into_these_in_ωB97M-V_eV": 2.53}, {"ion pair": "e⁻ + Ru(cod)(CO)2 → Ru(CO)2⁻ + cod⁺ + e⁻", "eV": {"ωB97M-V": 10.01, "PBE0-D3(BJ)": 9.71, "r²SCAN-D4": 9.63, "B2GP-PLYP-D3(BJ)": 10.13}, "agreement": "They agree on its sign, and span 0.50 eV (5% of ωB97M-V's).", "of_which_eV": {"zero-point": -0.17, "spin–orbit": -0.01}}]}, {"parts": [{"species": "Ru(cod)(CO)", "name": "carbonyl(1,5-cyclooctadiene)ruthenium", "spins": {"Ru(cod)(CO)": "singlet", "Ru(cod)(CO)⁺": "doublet", "Ru(cod)(CO)⁻": "doublet"}, "in_ωB97M-V_eV": {"adiabatic ionisation energy": 6.09, "adiabatic electron affinity": 0.82}}, {"species": "CO", "name": "carbon monoxide", "spins": {"CO": "singlet", "CO⁺": "doublet"}, "in_ωB97M-V_eV": {"adiabatic ionisation energy": 14.21}, "notes": ["No form of CO⁻ was found that holds its electron and lies less than 1 eV above CO, in ωB97X-D3(BJ) and without zero-point energy."]}], "thresholds": [{"bond dissociation energy at 0 K": "Ru(cod)(CO)2 → Ru(cod)(CO) + CO", "eV": {"ωB97M-V": 1.69, "PBE0-D3(BJ)": 1.87, "r²SCAN-D4": 2.03, "B2GP-PLYP-D3(BJ)": 1.9}, "agreement": "They agree on its sign, and span 0.34 eV (20% of ωB97M-V's).", "of_which_eV": {"zero-point": -0.11, "spin–orbit": 0.0}}, {"dissociative ionisation": "e⁻ + Ru(cod)(CO)2 → Ru(cod)(CO)⁺ + CO + 2 e⁻", "eV": {"ωB97M-V": 7.78, "PBE0-D3(BJ)": 8.08, "r²SCAN-D4": 8.37, "B2GP-PLYP-D3(BJ)": 8.49}, "agreement": "They agree on its sign, and span 0.71 eV (9% of ωB97M-V's).", "of_which_eV": {"zero-point": -0.08, "spin–orbit": -0.01}, "dissociation_energy_of_Ru(cod)(CO)2⁺_into_these_in_ωB97M-V_eV": 1.58}, {"dissociative ionisation": "e⁻ + Ru(cod)(CO)2 → Ru(cod)(CO) + CO⁺ + 2 e⁻", "eV": {"ωB97M-V": 15.9, "PBE0-D3(BJ)": 15.85, "r²SCAN-D4": 15.87, "B2GP-PLYP-D3(BJ)": 15.92}, "agreement": "They agree on its sign, and span 0.07 eV (0% of ωB97M-V's).", "of_which_eV": {"zero-point": -0.11, "spin–orbit": 0.0}, "dissociation_energy_of_Ru(cod)(CO)2⁺_into_these_in_ωB97M-V_eV": 9.7}, {"dissociative attachment": "e⁻ + Ru(cod)(CO)2 → Ru(cod)(CO)⁻ + CO", "eV": {"ωB97M-V": 0.87, "PBE0-D3(BJ)": 1.0, "r²SCAN-D4": 1.07, "B2GP-PLYP-D3(BJ)": 0.99}, "agreement": "They agree on its sign, and span 0.20 eV (23% of ωB97M-V's).", "of_which_eV": {"zero-point": -0.2, "spin–orbit": 0.0}, "dissociation_energy_of_Ru(cod)(CO)2⁻_into_these_in_ωB97M-V_eV": 1.93}, {"ion pair": "e⁻ + Ru(cod)(CO)2 → Ru(cod)(CO)⁻ + CO⁺ + e⁻", "eV": {"ωB97M-V": 15.08, "PBE0-D3(BJ)": 14.98, "r²SCAN-D4": 14.91, "B2GP-PLYP-D3(BJ)": 15.02}, "agreement": "They agree on its sign, and span 0.17 eV (1% of ωB97M-V's).", "of_which_eV": {"zero-point": -0.19, "spin–orbit": 0.0}}]}], "notes": ["In ωB97M-V the lowest dissociative ionisation here is e⁻ + Ru(cod)(CO)2 → Ru(cod)(CO)⁺ + CO + 2 e⁻, at 7.78 eV. It's the lowest in the other methods too.", "In ωB97M-V the lowest dissociative attachment here is e⁻ + Ru(cod)(CO)2 → Ru(cod)(CO)⁻ + CO, at 0.87 eV. It's the lowest in the other methods too."]}, "structures": [{"species": "Ru(cod)(CO)2", "spin": "singlet", "in_ωB97X-D3(BJ)": {"parts": [{"part": "Ru", "count": 1, "Hirshfeld_charge_e": 0.24}, {"part": "cod", "count": 1, "distances_Å": {"Ru–C": [2.122, 2.171, 2.277, 2.362]}, "Hirshfeld_charge_e": -0.05}, {"part": "CO", "count": 1, "distances_Å": {"Ru–C": 1.872}, "Hirshfeld_charge_e": -0.06}, {"part": "CO", "count": 1, "distances_Å": {"Ru–C": 1.903}, "Hirshfeld_charge_e": -0.13}], "angles_degrees": {"C–Ru–C": [91], "C–Ru–cod": [122, 135]}, "zero_point_energy_eV": 5.48, "atoms_Å": "Ru 0.000 0.000 0.000; C 2.651 1.448 0.174; C 2.642 0.842 1.589; C 1.541 -0.179 1.781; C 0.283 0.104 2.257; C -0.227 1.462 2.691; C 0.148 2.600 1.726; C 0.132 2.150 0.268; C 1.273 1.643 -0.426; H 3.201 2.408 0.182; H 3.209 0.777 -0.498; H 2.541 1.629 2.349; H 3.610 0.355 1.780; H 1.842 -1.230 1.743; H -0.334 -0.757 2.552; H 0.121 1.675 3.720; H -1.325 1.396 2.751; H -0.576 3.419 1.859; H 1.126 3.033 1.989; H -0.600 2.678 -0.356; H 1.321 1.851 -1.501; C -0.712 0.184 -1.722; O -1.131 0.341 -2.778; C 0.558 -1.776 -0.395; O 1.025 -2.789 -0.677"}}, {"species": "Ru(cod)(CO)2⁺", "spin": "doublet", "⟨S²⟩_in_ωB97M-V": 0.75, "spins_relaxed": ["doublet", "quartet"], "starts_relaxed": {"by the learned potential": 26, "by DFT": 3}, "in_ωB97X-D3(BJ)": {"parts": [{"part": "Ru", "count": 1, "Hirshfeld_charge_e": 0.38, "Hirshfeld_spin": 0.96}, {"part": "cod", "count": 1, "distances_Å": {"Ru–C": [2.322, 2.322, 2.352, 2.352]}, "Hirshfeld_charge_e": 0.47, "Hirshfeld_spin": 0.03}, {"part": "CO", "count": 2, "distances_Å": {"Ru–C": 1.933}, "Hirshfeld_charge_e": 0.08, "Hirshfeld_spin": 0.0}], "angles_degrees": {"C–Ru–C": [91], "C–Ru–cod": [134]}, "zero_point_energy_eV": 5.528, "atoms_Å": "Ru 0.000 0.000 0.000; C 2.502 1.715 0.295; C 2.495 1.051 1.682; C 1.479 -0.069 1.827; C 0.198 0.049 2.313; C -0.527 1.318 2.696; C -0.140 2.566 1.885; C -0.014 2.319 0.392; C 1.139 2.003 -0.289; H 3.079 2.656 0.328; H 3.040 1.069 -0.419; H 2.337 1.793 2.474; H 3.492 0.625 1.864; H 1.879 -1.088 1.751; H -0.303 -0.876 2.625; H -0.372 1.503 3.774; H -1.608 1.130 2.587; H -0.919 3.327 2.035; H 0.789 3.010 2.263; H -0.867 2.641 -0.219; H 1.127 2.143 -1.377; C -0.747 0.151 -1.776; O -1.184 0.261 -2.815; C -0.393 -1.892 0.055; O -0.611 -3.002 0.103"}}, {"species": "Ru(cod)(CO)2⁻", "spin": "doublet", "⟨S²⟩_in_ωB97M-V": 0.76, "starts_relaxed": {"by the learned potential": 22, "by DFT": 2}, "in_ωB97X-D3(BJ)": {"parts": [{"part": "Ru", "count": 1, "Hirshfeld_charge_e": 0.22, "Hirshfeld_spin": 0.25}, {"part": "cod", "count": 1, "distances_Å": {"Ru–C": [2.102, 2.156, 2.192, 2.209]}, "Hirshfeld_charge_e": -0.67, "Hirshfeld_spin": 0.31}, {"part": "CO", "count": 1, "distances_Å": {"Ru–C": 1.888}, "Hirshfeld_charge_e": -0.28, "Hirshfeld_spin": 0.16}, {"part": "CO", "count": 1, "distances_Å": {"Ru–C": 1.883}, "Hirshfeld_charge_e": -0.27, "Hirshfeld_spin": 0.28}], "angles_degrees": {"C–Ru–C": [98], "C–Ru–cod": [124, 133]}, "zero_point_energy_eV": 5.402, "atoms_Å": "Ru 0.000 0.000 0.000; C 3.038 0.454 0.333; C 2.806 -0.868 1.086; C 1.315 -1.173 1.243; C 0.565 -2.000 0.320; C 1.194 -2.628 -0.916; C 2.014 -1.623 -1.747; C 1.479 -0.200 -1.629; C 1.945 0.747 -0.682; H 4.040 0.466 -0.151; H 3.039 1.279 1.065; H 3.326 -1.701 0.581; H 3.274 -0.800 2.084; H 0.994 -1.236 2.291; H -0.220 -2.630 0.760; H 1.820 -3.508 -0.648; H 0.371 -3.014 -1.542; H 1.995 -1.926 -2.808; H 3.077 -1.652 -1.453; H 1.068 0.212 -2.557; H 1.837 1.806 -0.951; C -1.280 0.191 -1.375; O -2.057 0.202 -2.247; C -1.183 0.130 1.460; O -1.932 0.095 2.354"}}], "notes_on_the_results": {"doubts": ["ωB97M-V lies 0.33 eV outside the other functionals' range for e⁻ + Ru(cod)(CO)2 → Ru(CO)2⁺ + cod + 2 e⁻ (and over 0.3 eV for 1 more threshold), so the main value is unsure. In smaller compounds of transition metals where it did so, CCSD(T) usually lay towards the others."]}, "run_times": ["ωB97X-D3(BJ) relaxations of a neutral species, with its vibrations, and its single points in four functionals and with spin–orbit coupling, and its ions at that structure, its Hartree–Fock orbitals and its dipole in small fields, in PySCF, 2 runs (23 to 25 atoms): 2,219 to 2,350 s each on 16 vCPUs (AMD EPYC).", "search over the ions' shapes, conformers and spins, with the learned potential OrbMol-v2, 4 runs (5 to 25 atoms): 17 to 215 s each on 4 vCPUs (AMD EPYC).", "ωB97X-D3(BJ) relaxations of a cation, with its vibrations, and its single points in four functionals and with spin–orbit coupling, in PySCF, 2 runs (23 to 25 atoms): 1,166 to 3,062 s each on 16 vCPUs (AMD EPYC).", "ωB97X-D3(BJ) relaxations of an anion, with its vibrations, and its single points in four functionals and with spin–orbit coupling, in PySCF, 2 runs (23 to 25 atoms): 2,350 to 2,531 s each on 16 vCPUs (AMD EPYC).", "ωB97X-D3(BJ) relaxations of a neutral species, with its vibrations, and its single points in four functionals and with spin–orbit coupling, and its ions at that structure, its Hartree–Fock orbitals and its dipole in small fields, in PySCF, 2 runs (2 to 5 atoms): 21 to 616 s each on 4 vCPUs (AMD EPYC).", "ωB97X-D3(BJ) relaxations of a cation, with its vibrations, and its single points in four functionals and with spin–orbit coupling, in PySCF, 2 runs (2 to 5 atoms): 26 to 617 s each on 4 vCPUs (AMD EPYC).", "ωB97X-D3(BJ) relaxations of an anion, with its vibrations, and its single points in four functionals and with spin–orbit coupling, in PySCF (5 atoms): 1,019 s on 4 vCPUs (AMD EPYC).", "ωB97X-D3(BJ) relaxations of a neutral species, with its vibrations, and its single points in four functionals and with spin–orbit coupling, and its ions at that structure, its Hartree–Fock orbitals and its dipole in small fields, in PySCF (20 atoms): 596 s on 8 vCPUs (AMD EPYC).", "ωB97X-D3(BJ) relaxations of a cation, with its vibrations, and its single points in four functionals and with spin–orbit coupling, in PySCF (20 atoms): 1,053 s on 8 vCPUs (AMD EPYC).", "ωB97X-D3(BJ) relaxations of an anion, in PySCF (20 atoms): 167 s on 8 vCPUs (AMD EPYC).", "search over shapes, conformers and spins, with the learned potential OrbMol-v2 (23 atoms): 106 s on 4 vCPUs (AMD EPYC).", "ωB97X-D3(BJ) relaxations of an anion, in PySCF (2 atoms): 14 s on 4 vCPUs (AMD EPYC)."]}